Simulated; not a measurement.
{"step": "CH3C(CH)CH2* + O* → CH3C(CH)CH* + OH*", "face": "W(110)", "about": "Part of a network of reactions for the thermal atomic layer deposition of W on itself. The slab was cut from the crystal at rev-vdW-DF2's lattice (a = 3.172 Å), and is 6.7 Å thick, with its lowest 50% of atoms held. In rev-vdW-DF2's tests of this slab with Cl, CO and an adatom, a finer k-mesh than the energies' moved an energy of adsorption by up to 0.04 eV (2.1%), a wider cell (where the site was the same) by 0.010 eV (0.5%), and more held layers by 0.02 eV (0.8%), where the percentages are of those energies' mean size.", "method": "Plane-wave PAW DFT in our DFT code. rev-vdW-DF2 made the structures and vibrations, from starts that learned potentials proposed, and r²SCAN+rVV10, optB88-vdW and RPBE are single points on those structures. optB88-vdW is close kin to rev-vdW-DF2, so their agreement shows little, and RPBE has no dispersion, so it binds large fragments too weakly. A star marks what is adsorbed. Each fragment is alone in its cell on a clean face, where a film that grows is crowded and rough. Energies are electronic, with no zero-point energy unless they say so. The slab is W64, with its lowest 32 atoms held, in a cell of 1.14 nm² by 25 Å, with a dipole correction. Its k-mesh is 3×3 for structures and 3×3 for energies, which are extrapolated from a Gaussian smearing of 0.2 eV. Each energy had a search for lower electronic states. rev-vdW-DF2's also tested for a magnet, and the other methods have spin only where it found one. Wavenumbers are with the slab held still, so by the reduced mass the stretch of a bond to one of its atoms is too low, by up to about half where that atom is much the lighter. Reactants and products are each at their lowest found, and apart, from runs that aren't among those timed here. Atoms count as bonded within 1.22 times the sum of their covalent radii plus 0.1 Å, and hollows of different stacking aren't told apart.", "search": "The learned potential PET-MAD began 18 scans and 40 guesses with the bonds half made, and refined the lowest, which it also tried at 24 other places. Another learned potential climbed from 32 copies of the lowest tops. DFT tried 2 of the lowest paths, and a lower one may exist. Moves between sites and conformers are taken to be faster than the step. One calculator jumped between all these structures, which is the likely cause of any warning on its trajectory's energy.", "known_errors": ["Against 15 barriers of small molecules on Ru, Rh, Ir and NiAl, derived from measurements (three are those of functionals that match molecular beams, one of them RPBE), the mean absolute error was 0.41 eV (46% of the mean size) in rev-vdW-DF2, 0.50 (55%) in r²SCAN+rVV10, 0.35 (39%) in optB88-vdW and 0.16 (18%) in RPBE. On average rev-vdW-DF2 put the 7 from the gas 0.56 eV (77%) too low, the 5 splittings on the surface 0.29 eV (31%) too low and the 3 recombinations 0.28 eV (22%) too high. In rev-vdW-DF2, 29 differences between them of over 0.2 eV (0.87 on average) were 58% off, and 86% had the right sign. So rev-vdW-DF2 missed our pass mark (0.2 eV and 25%, with differences under 50% off and 85% right in sign). RPBE met it. Trends between faces are barely tested. No measured case had a halogen, a precursor or a large ligand, or was on Mo or a silicide.", "A random 162 steps were searched again on PET-MAD alone, about three times as hard and from another seed. In rev-vdW-DF2 its top was over 0.1 eV lower (about 14% of a typical barrier) in 24, and that much higher in 11. Only 10 of the lower ones were converged saddles that lead to the products, and those were at most 0.5 eV lower.", "As a test of the program alone, VASP made r²SCAN+rVV10 single points on the same structures for 1099 steps of smaller fragments without spin. Its barriers differed from our DFT code's by a mean 0.004 eV (0.6% of their mean size), and by at most 0.03."], "outcome": "The top is a saddle that was converged on DFT's forces, with a negative curvature along its mode. DFT relaxations from its two sides gave the structures before and after it. Those could stop at 0.05 eV/Å, so either may be a shelf and no true minimum.", "top_above_the_reactants_eV": {"rev-vdW-DF2": 1.28, "r²SCAN+rVV10": 1.38, "optB88-vdW": 1.31, "RPBE": 1.34, "range": "0.10 eV, 8% of their mean size (0.10 eV without RPBE)"}, "reaction_energy_eV": {"rev-vdW-DF2": 0.75, "r²SCAN+rVV10": 0.77, "optB88-vdW": 0.75, "RPBE": 0.76, "range": "0.02 eV, 3% of their mean size (0.02 eV without RPBE)", "signs": "agree"}, "rates": {"about": "By transition-state theory, at kT/h over the highest in free energy of the top and the two sides, with no tunnelling, diffusion or count of equivalent paths. Where two fragments meet, a constant is per site, and is to be multiplied by both coverages. The adsorbate's atoms vibrate harmonically on a rigid slab, with imaginary modes and those under 50 cm⁻¹ raised to that, which understates the entropy of what is loosely bound.", "°C": [200, 300, 400], "forward": {"rev-vdW-DF2_zero_point_change_to_the_top_eV": -0.1, "rev-vdW-DF2_prefactor_over_the_top_at_300_°C_per_s": "9.1e+12", "log10_rate_constant_per_s": {"rev-vdW-DF2": [0.3, 2.6, 4.1], "r²SCAN+rVV10": [-0.7, 1.7, 3.4], "optB88-vdW": [0.0, 2.3, 3.9], "RPBE": [-0.3, 2.1, 3.8], "range": [1.0, 0.9, 0.7], "range_without_RPBE": [1.0, 0.9, 0.7]}}, "backward": {"rev-vdW-DF2_zero_point_change_to_the_top_eV": -0.09, "rev-vdW-DF2_prefactor_over_the_top_at_300_°C_per_s": "3.1e+12", "log10_rate_constant_per_s": {"rev-vdW-DF2": [7.8, 8.6, 9.2], "r²SCAN+rVV10": [7.0, 7.9, 8.6], "optB88-vdW": [7.4, 8.3, 8.9], "RPBE": [7.4, 8.3, 8.9], "range": [0.8, 0.7, 0.6], "range_without_RPBE": [0.8, 0.7, 0.6]}}}, "in_rev-vdW-DF2": {"apart": {"CH3C(CH)CH2*": "C to 3 W; H to 1 W (×2); C to 1 W; C to 2 W", "O*": "O to 3 W", "CH3C(CH)CH*": "C to 3 W (×2); C to 1 W", "OH*": "O to 3 W"}, "along_the_path": {"before": {"eV_against_the_top_on_the_structures_mesh": -0.94, "parting_C4–H5_Å": 1.13, "forming_H5–O11_Å": 2.25, "bonded": "C to 3 W; H to 1 W (×2); C to 1 W; C to 2 W; O to 3 W"}, "top": {"eV_against_the_top_on_the_structures_mesh": 0.0, "parting_C4–H5_Å": 1.52, "forming_H5–O11_Å": 1.21, "bonded": "C to 3 W; H to 1 W (×2); C to 1 W; C to 2 W; O to 3 W"}, "after": {"eV_against_the_top_on_the_structures_mesh": -0.38, "parting_C4–H5_Å": 2.75, "forming_H5–O11_Å": 0.98, "bonded": "C to 3 W; H to 1 W; C to 1 W; C to 2 W; O to 2 W"}}, "at_the_top": {"bonds_to_the_slab_Å": {"C1–W(s)": [2.18, 2.22, 2.3], "H2–W(s)": [2.09], "C3–W(s)": [2.33], "C4–W(s)": [2.21, 2.39], "H5–W(s)": [2.07], "O11–W(s)": [2.08, 2.09, 2.38]}, "own_bonds_Å": {"C1–H2": 1.14, "C1–C3": 1.44, "C3–C4": 1.43, "C3–C7": 1.5, "H5–O11": 1.21}, "bader_charge_e": -1.97, "bader_charges_e": {"C1": -0.7, "C3": -0.1, "C4": -0.59, "C7": 0.03, "O11": -1.13}, "work_function_eV": {"clean": 5.02, "with_it": 4.42}, "d_band_centre_of_the_bonded_atoms_when_clean_eV": 0.0, "largest_move_of_a_slab_atom_Å": 0.15, "wavenumbers_cm-1": "1306i 112 153 180 213 282 332 349 402 407 506 523 546 647 735 853 867 987 997 1061 1096 1144 1288 1321 1351 1402 1426 1430 2518 2928 2992 2999 3024", "structure_Å": "C1 0.00 0.00 1.52; H2 -0.87 0.56 2.01; C3 1.19 0.18 2.32; C4 2.36 -0.53 1.91; H5 1.71 -1.91 1.91; H6 3.24 -0.36 2.54; C7 1.17 1.03 3.56; H8 0.92 0.41 4.44; H9 2.15 1.49 3.73; H10 0.41 1.83 3.49; O11 0.95 -2.69 1.41; W(s) -0.29 -1.66 0.09; W(s) -1.22 0.95 -0.02; W(s) 1.60 0.88 0.13; W(s) 2.65 -1.72 0.07; W(s) 0.72 -4.27 0.06"}}, "run_times": ["a search for a fragment's poses with the learned potential PET-MAD (74 atoms): 252 s on 16 vCPUs (AMD EPYC).", "a search for a step's saddles with the learned potential PET-MAD (75 atoms): 964 s on 16 vCPUs (AMD EPYC).", "rev-vdW-DF2 search for a saddle and its ends in our DFT code, with the learned potential PET-MAD choosing the steps (75 atoms): 4,352 s on 16 vCPUs (Intel Xeon).", "rev-vdW-DF2 relaxation of a slab in our DFT code (64 atoms): 78 s on 16 vCPUs (Intel Xeon).", "rev-vdW-DF2 single point on a slab in our DFT code, with a search for lower electronic states, 3 runs (64 to 75 atoms): 122 to 322 s each on 16 vCPUs (AMD EPYC, Intel Xeon).", "r²SCAN+rVV10 single point on a slab in our DFT code, with a search for lower electronic states, 2 runs (64 to 75 atoms): 151 to 683 s each on 16 vCPUs (AMD EPYC, Intel Xeon).", "optB88-vdW single point on a slab in our DFT code, with a search for lower electronic states, 2 runs (64 to 75 atoms): 45 to 54 s each on 16 vCPUs (AMD EPYC).", "RPBE single point on a slab in our DFT code, with a search for lower electronic states, 2 runs (64 to 75 atoms): 29 to 46 s each on 16 vCPUs (AMD EPYC).", "searches for saddles and their ends with a learned potential, and not DFT (75 atoms): 13 s on one shared H100.", "rev-vdW-DF2 force constants of an adsorbate by finite differences in our DFT code, 2 runs (75 atoms): 1,382 to 2,263 s each on 16 vCPUs (AMD EPYC, Intel Xeon)."]}